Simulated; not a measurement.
{"material": "amorphous TiO₂ on monolayer WSe₂", "family": "amorphous insulators on monolayer channels", "design": {"channel": "WSe2", "host": "Ti", "guest": null, "share": 0.5, "nitrogen": 0}, "what": "band alignment of amorphous TiO₂ and monolayer WSe₂, as the mean of 15 stacks", "method": "A stack is periodic, with one perfect trigonal prismatic sheet of 12 formula units between the two faces of a film of the insulator. The film was melted and quenched alone by the learned potential PET-MAD, with every mass set to 25 u, and four hydrogens on each face, which extra anions balance (two H₂O in an oxide). Restraints kept it within 21 Å, the anions apart, and each hydrogen on an anion near its face. That potential, with D3's dispersion, laid the sheet on the film and set the stack's height. Then r²SCAN+rVV10 relaxed its atoms for up to about eight steps at Γ, and r²SCAN at one other k-point lined up the sheet and the film's middle by the potentials at their atoms. The insulator's edges are medians over 6 cells of the glass alone, which PET-MAD quenched and r²SCAN relaxed. They are from PBE0 with 1/ε∞ of exact exchange, in one snapshot of PET-MAD's zero-point and 300 K vibrations. The sheet is cut from the 2H crystal, as r²SCAN+rVV10 relaxes that. Its edges are the free sheet's in HSE06, each moved as spin–orbit coupling moves r²SCAN's. The code is our DFT code, but for the crystal, the spin–orbit shifts and the glass's ε∞, which are VASP's. VASP is version 6.6.1, in our patched build r9 for the channel, and our patched build r10 for the permittivity. Stacks and cells of the glass are tested by their structures, with limits of our own, and those that fail are left out of the means. A stack fails if its film flew apart in the melt, if its film is polarised, if it holds a molecule of N₂, or if it partly crystallised. A cell of the glass fails for either of the last two reasons, and also counts as partly crystallised if neighbouring cations' bond-order vectors q₆ overlap by over 0.5 on average. One with a bond between two anions is also run in r²SCAN on 2×2×2 k-points, and fails unless it has a gap of at least 0.5 eV there. Any that fail several tests are counted under only one. The method's own check against measurements was made without these tests. A film counts as polarised if its ions' formal charges, such as −2 for O, add up to a dipole of over 15 e Å, or if its potential varies by over 1 eV with depth. That potential is r²SCAN's at the atoms, less the bulk glass's, averaged over each of six layers 3 Å deep, and without the part that the two surfaces share in the median of this design's films. In 4 of the 6 cells of the glass that count, the conduction edge passes over a different number of empty levels in the snapshot than at rest, so its shift with the vibrations is partly a change of level. PET-MAD gives forces in two ways, as the gradient of its energy and by a quicker direct prediction, which needn't agree with it. The glass alone was quenched with the gradient. The stacks, and the glasses in the method's own check against measurements, were quenched with the direct forces. The optical permittivity is from r²SCAN in VASP.", "check_against_measurements": {"summary": "This method failed its check, against 20 barriers for holes by photoemission on MoS₂ and WS₂ of one or more layers. A change of insulator was 1.31 eV off (root mean square), where 0.5 was allowed and predicting no change gives 1.28. The values were 1.0 eV off, and the worst, one each of TiO₂ and ZnO, 2.5 eV. Three changes of channel on silica were 0.95 eV off, against 0.57. Six conduction edges by internal photoemission were from 0.4 eV too low to 1.4 eV too high. These figures are from before hydrogen was tethered to the anions in the melt. The channel's gap, which the barrier for electrons subtracts, is unchecked, as are the density, the permittivity and the bonds.", "properties": {}}, "caveats": ["A stack has a gap if r²SCAN gives it over 0.3 eV at its one k-point. The others are averaged in, and the mean is unsound if they are the majority.", "By our own rule, a cell is partly crystallised if its cations' strongest Bragg peak is over half a perfect crystal's. Glassy ones have 0.15 to 0.4 of it, and some lie between.", "The hybrid's gaps of these glasses can miss those of real films by about 2 eV either way. Silica's is 9.9 eV against a measured 8.9 (Afanas'ev and Stesmans, 2000).", "The quick quench leaves defects in some films, such as molecules of water, or silicon with under four anions."], "caution": "Some of these results are doubtful; see the notes after them.", "percent_of_stacks_with_a_gap": 100.0, "channel_gap_ev": 1.763, "values": {"electron_barrier_ev": -0.375, "hole_barrier_ev": 3.428, "insulator_gap_ev": 4.816, "density_g_cm3": 3.211, "optical_permittivity": 4.547}, "standard_errors_of_sampling": {"electron_barrier_ev": 0.062, "hole_barrier_ev": 0.078, "insulator_gap_ev": 0.05, "density_g_cm3": 0.07, "optical_permittivity": 0.113}, "standard_deviation_between_stacks_ev": 0.219, "with_the_glass_edges_from": {"r2scan": {"electron_barrier_ev": -1.12, "hole_barrier_ev": 2.676}, "hse06": {"electron_barrier_ev": -0.577, "hole_barrier_ev": 3.315}, "dielectric_dependent_pbe0_at_rest": {"electron_barrier_ev": -0.324, "hole_barrier_ev": 3.549}}, "tests_of_the_structures": {"stacks": {"calculated": 16, "passed": 15, "polarised": 1}, "cells_of_the_glass": {"calculated": 6, "passed": 6}}, "estimate_for_four_sheets": {"how": "No such stack was calculated. Four free sheets' edges are placed by the potentials at their outermost sheet's atoms, in the monolayer's line-up. They are from a 6×6 k-mesh, which can widen the gap by about 0.1 eV.", "electron_barrier_ev": -0.259, "hole_barrier_ev": 3.485, "channel_gap_ev": 1.59}, "definitions": "The barrier for holes is the channel's valence edge less the insulator's, and that for electrons is the insulator's conduction edge less the channel's. By our own rule, the glass's valence edge passes over one filled level for every 20 anions, which in oxides usually puts it 0.2 to 0.7 eV under the highest, and with nitrogen can put it further. Its conduction edge passes over up to as many empty levels that are spread over fewer than ten atoms.", "notes_on_the_results": {"caveats": ["The barriers rest on the dipoles of the film's faces, which the potential and the assumed amount of hydrogen set, and the standard errors leave that out. The potential feels no long-range field, and nothing keeps a film unpolarised. So a stack's barriers are for the film's middle, between faces whose own can differ by up to 1 eV in the stacks that count. An insulator that is grown on a sheet may meet it quite differently, and its screening of the sheet's gap isn't included."]}, "run_times": ["r²SCAN and HSE06 on the channel in our DFT code, 2 runs (3 to 12 atoms): 24 to 45 s each on 16 vCPUs (AMD EPYC, Intel Xeon).", "melt and quench of the film with PET-MAD, 16 runs (135 atoms): 877 to 2,241 s each on 4 vCPUs (AMD EPYC, Intel Xeon).", "relaxation of the sheet on the film with PET-MAD and D3, 16 runs (171 atoms): 391 to 597 s each on 4 vCPUs (AMD EPYC, Intel Xeon).", "r²SCAN+rVV10 relaxation of the stack in our DFT code, 16 runs (171 atoms): 78 to 307 s each on 16 vCPUs (AMD EPYC, Intel Xeon).", "melt, quench and vibrations of the glass with PET-MAD, on its energy's gradient, 6 runs (105 atoms): 2,261 to 3,244 s each on 4 vCPUs (Intel Xeon).", "r²SCAN relaxation of the glass in our DFT code, 6 runs (105 atoms): 160 to 539 s each on 16 vCPUs (AMD EPYC).", "levels of the glass in our DFT code, once with HSE06 and twice with dielectric-dependent PBE0, 6 runs (105 atoms): 272 to 1,364 s each on 16 vCPUs (AMD EPYC, Intel Xeon)."]}